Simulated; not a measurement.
{"formula": "La2GeSi2", "space_group": "C2/m", "property": "electric field gradients and quadrupole couplings", "method": {"name": "r²SCAN", "program": "dft", "known_error": "In our tests on 74 crystals, 83 quadrupole couplings of various elements lay typically 10% from the measured ones, and within 25% four times in five, though small ones can be far off."}, "notes": ["The gradients are for atoms at rest. Vzz is the tensor's principal value of largest size. A coupling is the size of eQVzz/h, for the isotope's tabulated quadrupole moment Q (Stone, IAEA, INDC(NDS)-0833, 2021). A site's number counts its element's sites in the structure's order."], "caution": "Some of these results are doubtful; see the notes after them.", "values": {"sites": {"La1": {"Vzz_1e21_V_per_m2": -5.82, "asymmetry": 0.42, "Vzz_axis": "at 33° to its shortest bond (to Si)", "isotope": "139La", "quadrupole_coupling_size_MHz": 29.0, "highest_NQR_line_MHz": 6.1}, "La2": {"Vzz_1e21_V_per_m2": -1.48, "asymmetry": 0.2, "Vzz_axis": "at 83° to its shortest bond (to Ge)", "isotope": "139La", "quadrupole_coupling_size_MHz": 7.4, "highest_NQR_line_MHz": 1.58}, "Ge": {"Vzz_1e21_V_per_m2": -11.9, "asymmetry": 0.38, "isotope": "73Ge", "quadrupole_coupling_size_MHz": 56.3, "highest_NQR_line_MHz": 9.27}, "Si1": {"Vzz_1e21_V_per_m2": -3.98, "asymmetry": 0.67}, "Si2": {"Vzz_1e21_V_per_m2": 4.11, "asymmetry": 0.81}}}, "structure": {"cell": {"a": 11.234, "b": 4.399, "c": 10.86, "beta": 115.52}, "sites": [["La", "4i", 0.1056, 0, 0.4029], ["La", "4i", 0.2921, 0, 0.8602], ["Ge", "4i", 0.4405, 0, 0.1912], ["Si", "4i", 0.0231, 0, 0.9052], ["Si", "4i", 0.3896, 0, 0.3938]], "relaxed_in": "r²SCAN", "starting_structure": "a calculated one from the Alexandria database"}, "ground_state": {"method": "r²SCAN", "program": "dft", "energy_above_hull_meV_per_atom": 80, "magnetic_order": "none"}, "notes_on_the_results": {"notes": ["At Ge, Si1 and Si2, a coarser mesh of k-points may change the gradient by up to a quarter, or by 0.04 × 10²¹ V/m² where it is small.", "Where the asymmetry is near 1, Vzz's sign and axis say little."]}, "run_times": {"this_property": ["r²SCAN single point with electric field gradients, 2 runs (10 atoms): 26 s (960 k-points) and 33 s (1,680 k-points) on 16 vCPUs (AMD EPYC)."]}}